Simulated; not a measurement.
{"series": "Core levels after a step on α-cristobalite SiO₂(101) with 4.9 single silanols per nm²: BL₃ binds at O–H and loses L as HL", "what_changes": "the ligand L", "about": "These values are gathered from the members' own records, and the series may have further members that aren't given here. A pair of members is compared in the methods that have both. The methods disagree on it if two put it in opposite orders, each by more than any stated margin, and it's otherwise too close to tell if one is within that margin. Signs are counted likewise. A percentage is null where the mean size is within the margin. Agreement between methods doesn't show that they're right.", "quantities": [{"quantity": "B 1s binding energy from the clean face's vacuum level, in eV", "methods_and_checks": ["Plane-wave PAW DFT in VASP 6.6.1, as the difference of total energies with and without a core hole, corrected on a surface for the hole's periodic images. Each functional takes the same structure, which r²SCAN+rVV10 in our DFT code relaxed, mostly from a learned potential's proposal. Each element's binding energies are tied to one measured line, so the functionals' agreement on their size shows little, and it's their changes between members that test them. The runs have a frozen core, and on our test molecules r²SCAN's 2p shifts of Al, Si, P and S were on average 6 to 7% larger than all-electron PySCF's, by up to 0.6 eV, and some metals' were off by as large a share or more. A small shift whose initial- and final-state parts nearly cancel can be off by a larger one. A member with unlike atoms of an element gives the sort that its note names. Unless the quantity names an element, that atom can be of another element from one member to the next, as the one that binds comes first. Outside metals each face has its own zero, its vacuum level, so a change of binding energy between faces includes that of their potentials, and spectra wouldn't show it as it stands. Members can differ in their site and coverage, and their own records have the known errors."], "members": [{"member": "Br", "note": "1s of B in BBr2, bonded to 2 Br, and to O of the surface; its sort is unchecked against measurements", "r²SCAN": 198.84, "HSE06": 198.83, "PBEsol": 198.79}, {"member": "Cl", "note": "1s of B in BCl2, bonded to 2 Cl, and to O of the surface; its own record has a doubt; its sort is unchecked against measurements", "r²SCAN": 199.26, "HSE06": 199.24, "PBEsol": 199.18}, {"member": "OEt", "note": "1s of B in C4H10BO2, bonded to 2 O, and to O of the surface; its sort is unchecked against measurements", "r²SCAN": 198.28, "HSE06": 198.2, "PBEsol": 198.21}], "agreement": {"margin": 0.1, "all methods": {"on_each_member's_sign": {"agree": 3, "disagree": 0}, "on_each_pair's_order": {"agree": 3, "disagree": 0}}, "HSE06 against r²SCAN": {"on_each_member's_sign": {"agree": 3, "disagree": 0}, "on_each_pair's_order": {"agree": 3, "disagree": 0}, "mean_difference": -0.0367, "mean_absolute_difference_as_percent_of_the_mean_size": 0.0, "mean_absolute_difference_in_changes_between_members_as_percent_of_their_mean_size": 7.1}, "PBEsol against r²SCAN": {"on_each_member's_sign": {"agree": 3, "disagree": 0}, "on_each_pair's_order": {"agree": 3, "disagree": 0}, "mean_difference": -0.0667, "mean_absolute_difference_as_percent_of_the_mean_size": 0.0, "mean_absolute_difference_in_changes_between_members_as_percent_of_their_mean_size": 3.1}}}, {"quantity": "shift from the substrate's own line, of a surface atom that the species has changed, in eV", "methods_and_checks": ["Plane-wave PAW DFT in VASP 6.6.1, as the difference of total energies with and without a core hole, corrected on a surface for the hole's periodic images. Each functional takes the same structure, which r²SCAN+rVV10 in our DFT code relaxed, mostly from a learned potential's proposal. Each element's binding energies are tied to one measured line, so the functionals' agreement on their size shows little, and it's their changes between members that test them. The runs have a frozen core, and on our test molecules r²SCAN's 2p shifts of Al, Si, P and S were on average 6 to 7% larger than all-electron PySCF's, by up to 0.6 eV, and some metals' were off by as large a share or more. A small shift whose initial- and final-state parts nearly cancel can be off by a larger one. A member with unlike atoms of an element gives the sort that its note names. Unless the quantity names an element, that atom can be of another element from one member to the next, as the one that binds comes first. Outside metals each face has its own zero, its vacuum level, so a change of binding energy between faces includes that of their potentials, and spectra wouldn't show it as it stands. Members can differ in their site and coverage, and their own records have the known errors."], "members": [{"member": "Br", "note": "1s of surface O bonded to Si, and to B of the species; its sort is unchecked against measurements", "r²SCAN": 0.67, "HSE06": 0.66, "PBEsol": 0.66}, {"member": "Cl", "note": "1s of surface O bonded to Si, and to B of the species; its own record has a doubt; its sort is unchecked against measurements", "r²SCAN": 0.7, "HSE06": 0.7, "PBEsol": 0.7}, {"member": "OEt", "note": "1s of surface O bonded to Si, and to B of the species; its sort is unchecked against measurements", "r²SCAN": 0.07, "HSE06": 0.06, "PBEsol": 0.09}], "agreement": {"margin": 0.1, "all methods": {"on_each_member's_sign": {"agree": 2, "disagree": 0, "too_close_to_tell": 1}, "on_each_pair's_order": {"agree": 2, "disagree": 0, "too_close_to_tell": 1}}, "HSE06 against r²SCAN": {"on_each_member's_sign": {"agree": 2, "disagree": 0, "too_close_to_tell": 1}, "on_each_pair's_order": {"agree": 2, "disagree": 0, "too_close_to_tell": 1}, "mean_difference": -0.00667, "mean_absolute_difference_as_percent_of_the_mean_size": 1.4, "mean_absolute_difference_in_changes_between_members_as_percent_of_their_mean_size": 1.6}, "PBEsol against r²SCAN": {"on_each_member's_sign": {"agree": 2, "disagree": 0, "too_close_to_tell": 1}, "on_each_pair's_order": {"agree": 2, "disagree": 0, "too_close_to_tell": 1}, "mean_difference": 0.00333, "mean_absolute_difference_as_percent_of_the_mean_size": 2.1, "mean_absolute_difference_in_changes_between_members_as_percent_of_their_mean_size": 4.8}}}]}